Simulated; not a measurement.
{"formula": "Ag2Al2Se3S", "space_group": "C2", "property": "second-order optical susceptibility", "method": {"name": "r²SCAN perturbation theory to third order, for the electrons at low frequency with the ions held", "program": "The DFT code, with our own scripts for the figures over directions", "known_error": "In our tests on 17 crystals with gaps over 1.5 eV in r²SCAN, a main entry was typically 15% from the one measured with infrared light and at worst 3 times it, in NaNO₂, and small entries were far rougher."}, "notes": ["The response has local fields but no excitons, and keeps r²SCAN's own gap, which is about 2.0 eV on its k-mesh, though a mesh can miss the band edges.", "d is half of χ⁽²⁾, in Voigt's notation with x along a, y along b and z normal to both. Symmetry, and Kleinman's at low frequency, gives the entries that aren't listed, and all change sign in the inverted crystal.", "A powder's d is Kurtz and Perry's root mean square over orientations, which ignores phase matching. The largest d is a size, without its sign.", "Miller's ratio is the powder's d over the cube of the mean linear susceptibility.", "The remaining notes are on the crystal's structure and ground state.", "r²SCAN puts Cu's and Ag's filled d levels too high, so such a compound's gap is typically 0.6 to 1.1 eV too narrow, and can close."], "values": {"powder_d_pm_per_V": 7.53, "largest_d_with_pump_and_harmonic_polarised_alike_pm_per_V": 10.6, "light_polarised_for_that_d": "at θ = 40° from z and φ = 63° from x", "d_pm_per_V": {"d23": 6.99, "d16": -6.16, "d14": 5.98, "d22": -0.62}, "refractive_indices_for_light_polarised": {"at θ = 75° from z and φ = 0° from x": 2.379, "at θ = 15° from z and φ = 180° from x": 2.445, "along b": 2.459}, "miller_ratio_pm_per_V": 0.064}, "structure": {"cell": {"a": 12.223, "b": 5.982, "c": 5.883, "beta": 118.28}, "sites": [["Ag", "4c", 0.1158, 0, 0.8415], ["Al", "4c", 0.1233, 0.489, 0.3775], ["Se", "2a", 0, 0.7069, 0], ["Se", "4c", 0.2539, 0.7348, 0.7204], ["S", "2b", 0, 0.296, 0.5]], "relaxed_in": "r²SCAN", "starting_structure": "a calculated one from the Open Quantum Materials Database"}, "ground_state": {"method": "r²SCAN", "program": "dft", "energy_above_hull_meV_per_atom": 3, "magnetic_order": "none"}, "run_times": {"this_property": ["r²SCAN DFPT Raman tensors and χ⁽²⁾ with their ground state (8 atoms, 4×4×4 k-mesh, 7×7×7 k-mesh for the density and further k-points of its own for the field's response): 6.6 min on 16 vCPUs (AMD EPYC)."]}}